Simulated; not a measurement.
{"formula": "CoRh6Pt", "space_group": "C2/m", "property": "relaxed structure and formation energy", "method": {"name": "r²SCAN", "program": "dft", "known_error": "On magnetic metals in our tests, it missed measured formation enthalpies by 0.08 eV per atom and volumes by 2% on average. Its competing phases and elements may have used any of our builds. Put on one zero, their energies agreed within 0.13 meV per atom in nine of ten, but about one magnetic run in fifty ended in another state."}, "notes": ["A learned potential took the relaxation's first steps, and DFT finished it. No distortion of lower symmetry was looked for, except any that an order of spins or orbitals brings, so the crystal may be unstable against one.", "The values with spin–orbit coupling rest on a further run, with no atom moved and the spins started along c. All the others leave it out.", "The hull is built from a list of measured and predicted phases of these elements, in the same method. Most of those were relaxed by a learned potential and then loosely by DFT, which in a few left the potential's cell as it was.", "In our tests the cohesive energies of 22 transition metals missed by 0.4 eV per atom on average, and a compound carries its elements' errors in proportion.", "The states at the Fermi level are averaged over about 0.1 eV.", "A label such as Rh1 counts that element's sites, in the structure's order.", "The formation energy is relative to ferromagnetic fcc Co (lower in r²SCAN than its usual form), fcc Rh and fcc Pt.", "Our list of phases has no other structure of this formula, so none was compared.", "r²SCAN puts the magnetic metals Cr, Fe and Co too low in energy beside many of their compounds, so one that has been made can seem unstable, most of all where that element is among its competing phases. In our tests, the formation energies of CoSb, Co₂P, Zr₂Co, HfCo₂, FeGe, FeSi and Cr₃Si lay about 0.1 to 0.2 eV per atom above measured ones, but those of Pt's alloys with Cr or Fe (CrPt₃, FePt, FePt₃ and Fe₃Pt) lay about as far below.", "r²SCAN can give a metal moments that are too large, or that the real one lacks, and can choose the wrong order."], "structure": {"cell": {"a": 8.483, "b": 3.802, "c": 7.575, "beta": 116.47}, "sites": [["Co", "2a", 0, 0, 0], ["Rh", "4i", 0.2457, 0, 0.3668], ["Rh", "4i", 0.2514, 0, 0.8807], ["Rh", "4i", 0.4983, 0, 0.757], ["Pt", "2c", 0, 0, 0.5]], "relaxed_in": "r²SCAN", "before_relaxation": {"source": "a calculated one from the Alexandria database", "space_group": "C2/m", "cell": {"a": 8.557, "b": 3.828, "c": 7.666, "beta": 116.55}, "sites": [["Co", "2a", 0, 0, 0], ["Rh", "4i", 0.2459, 0, 0.3673], ["Rh", "4i", 0.2531, 0, 0.881], ["Rh", "4i", 0.4994, 0, 0.7554], ["Pt", "2c", 0, 0, 0.5]]}}, "values": {"formation_energy_eV_per_atom": 0.0, "energy_above_hull_meV_per_atom": 35, "cohesive_energy_eV_per_atom": 5.38, "band_gap_eV": 0.0, "states_at_fermi_level_per_eV_per_atom": 1.23, "unenhanced_sommerfeld_coefficient_mJ_per_K2_per_mol_of_atoms": 2.89, "density_g_per_cm3": 13.23, "volume_Å3_per_atom": 13.67, "magnetic_order": "antiferromagnetic", "kind_of_order_is_decided_in_this_method": true, "net_moment_μB_per_formula_unit": 0.0, "formation_energy_with_spin_orbit_eV_per_atom": -0.001, "band_gap_with_spin_orbit_eV": 0.0, "states_at_fermi_level_with_spin_orbit_per_eV_per_atom": 1.22, "dimensions_of_bonding": 3, "is_polar": false, "nearest_neighbours_Å": {"Rh–Rh": 2.62, "Co–Rh": 2.63, "Rh–Pt": 2.69}, "neighbours": {"Co": "12 Rh at 2.63 to 2.68 Å [cuboctahedron]", "Rh1": "1 Co at 2.63 Å, 8 Rh at 2.65 to 2.77 Å and 3 Pt (1 at 2.69 and 2 at 2.71 Å) [cuboctahedron]", "Rh2": "8 Rh at 2.62 to 2.70 Å, 3 Co (1 at 2.66 and 2 at 2.68 Å) and 1 Pt at 2.72 Å [cuboctahedron]", "Rh3": "8 Rh at 2.62 to 2.77 Å, 2 Co at 2.64 Å and 2 Pt at 2.73 Å [cuboctahedron]", "Pt": "12 Rh at 2.69 to 2.73 Å [cuboctahedron]"}, "shortest_distances_of_other_pairs_Å": {"Co–Pt": 3.79, "Co–Co": 3.8, "Pt–Pt": 3.8}, "lowest_mixture_of_other_formulas": [{"formula": "Rh", "share_of_atoms": 0.75}, {"formula": "CoPt2", "space_group": "I4/mmm", "share_of_atoms": 0.15, "formation_energy_eV_per_atom": -0.152, "structure_is_from": "Alexandria"}, {"formula": "Co3Pt", "space_group": "P6_3/mmc", "share_of_atoms": 0.1, "formation_energy_eV_per_atom": -0.117, "structure_is_from": "the Materials Project"}], "energy_above_that_mixture_meV_per_atom": 35}, "run_times": {"relaxation_and_ground_state": ["The learned potential PET-OMat, first guess at the structure, which DFT may not use (8 atoms): 9 s on 4 vCPUs (AMD EPYC).", "r²SCAN single point, 2 runs (8 atoms): 17 s (400 k-points, light settings) and 20 s (98 k-points, spin-polarised) on 4 vCPUs (AMD EPYC).", "r²SCAN single point, 17 runs (spin-polarised): from 11 s (8 atoms, 480 k-points, light settings) to 2.5 min (32 atoms, 192 k-points, light settings) on 16 vCPUs (AMD EPYC), summing to 10 min.", "r²SCAN relaxation, 3 runs (spin-polarised): from 23 s (8 atoms, 400 k-points, 5 steps) to 63 s (16 atoms, 507 k-points, 4 steps) on 16 vCPUs (AMD EPYC), summing to 2.1 min.", "r²SCAN single point with band energies (16 atoms, 507 k-points, bands at 315 k-points, spin-polarised): 2.0 min on 16 vCPUs (AMD EPYC).", "r²SCAN single point with density of states (16 atoms, 96 k-points, 768-point k-mesh for the density of states, spin-polarised): 46 s on 16 vCPUs (AMD EPYC).", "r²SCAN+SOC single point with density of states (16 atoms, 96 k-points, 768-point k-mesh for the density of states): 2.6 min on 16 vCPUs (AMD EPYC).", "Together these used 4.7 vCPU-hours."]}}